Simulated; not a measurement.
{"title": "On SrF₂(111), one Sr atom takes 1 Br in exchange for the surface's halide", "sort": "ligand exchange", "process": "A model of a step in thermal atomic layer etching. Materials and reagents are varied systematically, so this pair needn't be a known or workable etch.", "surface": "SrF₂(111). The reacting atom is one of the top Sr atoms, chosen for its low coordination. It starts with 7 F as neighbours, of which no F is terminal.", "notation": "Each energy is that of its equation's right side less the left, so it's negative where energy is released. What isn't in square brackets is a gas.", "series": [{"series": "On fluorides and fluorinated surfaces, a metal atom takes 1 Br in exchange for the surface's halide", "what_changes": "the surface", "here": "SrF₂(111)"}, {"series": "On the (111) face of a fluorite difluoride, a metal atom takes 1 Br in exchange for the surface's halide", "what_changes": "the compound", "here": "SrF₂"}, {"series": "On SrF₂(111), one Sr atom takes 1 of an anionic ligand in exchange for the surface's halide", "what_changes": "the ligand", "here": "Br"}, {"series": "On SrF₂(111), one Sr atom takes one Br after another", "what_changes": "their number", "here": 1}], "method": {"slab": "The slab was cut from the crystal, at r²SCAN+rVV10's lattice, as a stoichiometric and nonpolar one whose ending the learned potential PET-MAD chose. Both its sides were relaxed in r²SCAN+rVV10 before its lowest atoms were held. For this record DFT relaxed all but the 18 held atoms of the slab's 81 (Sr₂₇F₅₄), in a periodic cell of 12.23 by 12.23 Å at 60° (1.29 nm²) that is 27.5 Å high.", "dft": "Plane-wave PAW DFT in our DFT code, with a cutoff of 570 eV (around which the plane waves fade out), the Γ point alone, Gaussian smearing of 0.02 eV and a dipole correction. Each gas is one molecule in a box, at the same cutoff. Structures were converged on r²SCAN+rVV10's own forces, to 0.03 eV/Å unless a doubt says otherwise, by our optimiser, in which a learned potential only chooses the next point. Each energy is then a single point with a search for lower electronic states, magnetic ones included. The values in HSE06-D3(BJ), rev-vdW-DF2, RPBE and ωB97M-V are such single points on r²SCAN+rVV10's structures, and not those methods' own minima or saddles. RPBE has no dispersion term, so can put a state that dispersion binds, as it does a large adsorbed molecule, far too high.", "search": "Each changed surface was searched with the potential PET-MAD-S 1.6, learned from r²SCAN without spin, with D3(BJ) added, in 144 to 480 relaxations from random starts, short hot dynamics, ligands placed anew and hops of anions. Only forms in which every ligand is whole and bonded to the reacting atom, and no other metal atom has moved by over 1.6 Å, were counted. Those counts include a deeper search, from new starts and with more moves of anions, for the surface without its Sr atom and 2 F. The vacancy was also searched without the limit on moves, which gained 0.1 eV at most. Molecules' shapes and spins were searched with the learned potential OrbMol-v2. DFT relaxed the lowest one or few of each, and its own lowest is given. A lower form may exist.", "crystal": "The bulk crystal is SrF₂ in the space group Fm-3m, relaxed in r²SCAN+rVV10, with a 6×6×6 mesh of k-points."}, "known_errors": ["This sort missed our check against the temperatures at which chlorosilanes and TiCl₄ begin to etch fluoride powders, which tests only an order. Over 17 cases, the energy of an atom's whole removal from one flat face in r²SCAN+rVV10 put 28 of 38 like pairs (74%) in the measured order, where the mark was 75% and chance gives 50%. Those cases rest on seven slabs, and no other ligand or sort of surface was tested.", "A search with twice the effort and another seed led DFT to a form of one of the changed surfaces over 0.1 eV lower in 11 of 46 repeated cases (by up to 1.33 eV). Those repeats were made without any deeper search. On halides, slabs with 1.5 to 2.1 times the atoms changed 12 cases' energies by 0.076 eV on average (2.1% of their mean size), and by at most 0.22. VASP, on the same structures and where it found the same total moments, changed 26 cases' energies by 0.035 eV on average (1.3% of their mean size), and by at most 0.18. A finer k-mesh changed 24 cases' energies by 0.007 eV on average (0.2% of their mean size), and by at most 0.08.", "With two or more ligands on the atom, one search alone can miss a far lower form. ", "Molecules and crystals passed our check of the changes between like cases, against measured or tabulated enthalpies, which include the vibrations that these energies lack. r²SCAN+rVV10's mean errors, with their shares of the enthalpies' mean size, were 0.17 eV (5%) for 19 sublimations of halides, 0.10 eV (9%) for 13 gaseous dimers and adducts, 0.31 eV (33%) for 9 gas reactions that each exchange two to four F for Cl (half of it from InF₃ alone) and 0.33 eV (35%) for 4 reactions that form gaseous acetylacetonates. In the first two groups its values mostly lie above the enthalpies. On r²SCAN+rVV10's structures the four shares were 4, 8, 50 and 52% in HSE06-D3(BJ); 11, 10, 39 and 46% in rev-vdW-DF2; 43, 42, 41 and 53% in RPBE; 4, 5, 35 and 24% in ωB97M-V.", "Energies are electronic ones, extrapolated to no smearing, with no zero-point, thermal or entropy terms and no spin–orbit coupling. They hold for this slab and coverage, and the slab's size wasn't varied for this case.", "These are differences between minima. No barrier was calculated, nor any decomposition of the ligands, and each gas is the one written molecule, though some would condense or form larger ones."], "values": [{"quantity": "energy to take up the last ligand from its acid", "definition": "[the starting surface] + HBr → [the surface with 1 Br on its Sr atom and 1 F fewer] + HF", "eV": {"r²SCAN+rVV10": -0.31, "HSE06-D3(BJ)": -0.5, "rev-vdW-DF2": -0.19, "RPBE": -0.07, "ωB97M-V": -0.34}, "agreement": "The 4 methods with dispersion agree on the sign, and span 0.31 eV, or 100% of r²SCAN+rVV10's value. RPBE, without dispersion, has the same sign as r²SCAN+rVV10."}, {"quantity": "energy for the atom to leave with its ligands", "definition": "[the surface with 1 Br on its Sr atom and 1 F fewer] → [the surface without its Sr atom and 2 F] + SrFBr", "eV": {"r²SCAN+rVV10": 6.64, "HSE06-D3(BJ)": 6.62, "rev-vdW-DF2": 6.08, "RPBE": 4.74, "ωB97M-V": 6.72}, "agreement": "The 4 methods with dispersion agree on the sign, and span 0.64 eV, or 10% of r²SCAN+rVV10's value. RPBE, without dispersion, has the same sign as r²SCAN+rVV10."}, {"quantity": "energy for the atom to leave as its plain halide", "definition": "[the starting surface] → [the surface without its Sr atom and 2 F] + SrF₂", "eV": {"r²SCAN+rVV10": 6.8, "HSE06-D3(BJ)": 6.65, "rev-vdW-DF2": 6.22, "RPBE": 5.05, "ωB97M-V": 6.88}, "agreement": "The 4 methods with dispersion agree on the sign, and span 0.66 eV, or 10% of r²SCAN+rVV10's value. RPBE, without dispersion, has the same sign as r²SCAN+rVV10."}, {"quantity": "energy of the whole removal from this site", "definition": "[the starting surface] + HBr → [the surface without its Sr atom and 2 F] + SrFBr + HF", "eV": {"r²SCAN+rVV10": 6.33, "HSE06-D3(BJ)": 6.12, "rev-vdW-DF2": 5.88, "RPBE": 4.68, "ωB97M-V": 6.38}, "agreement": "The 4 methods with dispersion agree on the sign, and span 0.50 eV, or 8% of r²SCAN+rVV10's value. RPBE, without dispersion, has the same sign as r²SCAN+rVV10."}, {"quantity": "energy of the whole removal from the bulk crystal", "definition": "[one Sr atom's share of the bulk crystal] + HBr → SrFBr + HF", "eV": {"r²SCAN+rVV10": 4.17, "HSE06-D3(BJ)": 4.05, "rev-vdW-DF2": 3.86, "RPBE": 2.91, "ωB97M-V": 4.14}, "agreement": "The 4 methods with dispersion agree on the sign, and span 0.31 eV, or 7% of r²SCAN+rVV10's value. RPBE, without dispersion, has the same sign as r²SCAN+rVV10."}, {"quantity": "energy to take up the last ligand from another reagent", "definition": "[the starting surface] + SiBr₄ → [the surface with 1 Br on its Sr atom and 1 F fewer] + SiFBr₃", "eV": {"r²SCAN+rVV10": -0.86, "HSE06-D3(BJ)": -0.9, "rev-vdW-DF2": -0.67, "RPBE": -0.52, "ωB97M-V": -0.87}, "agreement": "The 4 methods with dispersion agree on the sign, and span 0.23 eV, or 27% of r²SCAN+rVV10's value. RPBE, without dispersion, has the same sign as r²SCAN+rVV10."}, {"quantity": "energy of the whole removal from this site by that reagent", "definition": "[the starting surface] + SiBr₄ → [the surface without its Sr atom and 2 F] + SrFBr + SiFBr₃", "eV": {"r²SCAN+rVV10": 5.78, "HSE06-D3(BJ)": 5.71, "rev-vdW-DF2": 5.4, "RPBE": 4.22, "ωB97M-V": 5.84}, "agreement": "The 4 methods with dispersion agree on the sign, and span 0.44 eV, or 8% of r²SCAN+rVV10's value. RPBE, without dispersion, has the same sign as r²SCAN+rVV10."}], "states": {"about": "All of these are r²SCAN+rVV10's, unless a key names another method. An atom's number is its place in the cell, and a bonded neighbour is any atom within about 1.3 times the sum of the covalent radii. A slab's gap and edges are those of the whole thin slab at its k-points, surface states and underside included, so they aren't the material's own. Where a molecule has no bound empty level, its LUMO is a state of its box. The dipole is the whole cell's, and is positive where its positive end is on top. Numbers differ from state to state. Positions are those of the reacting atom, its ligands and their bonded neighbours, or of the atoms around a vacancy, with the vacuum along +z.", "each": [{"state": "the starting surface", "formula": "Sr₂₇F₅₄", "bonded_neighbours_Å": {"Sr21": "F45 2.47, F70 2.49, F71 2.49, F65 2.49, F43 2.50, F63 2.50, F44 2.50"}, "bonds_that_tie_it_to_the_surface_Å": {"Sr21": [2.47, 2.49, 2.49, 2.49, 2.5, 2.5, 2.5]}, "bader_charges_e": {"Sr21": 1.72}, "gap_eV": {"r²SCAN+rVV10": 7.2, "HSE06-D3(BJ)": 8.32}, "band_edges_from_the_vacuum_eV": {"r²SCAN+rVV10": {"highest_filled": -8.15, "lowest_empty": -0.95}, "HSE06-D3(BJ)": {"highest_filled": -9.22, "lowest_empty": -0.9}}, "dipole_e_Å": 0.0, "positions_Å": "Sr21 10.19 3.53 13.45; F43 10.19 1.17 12.61; F44 12.23 4.70 12.61; F45 10.19 3.53 10.98; F63 8.15 4.70 12.61; F65 12.23 2.35 14.26; F70 10.19 5.88 14.25; F71 8.15 2.35 14.26"}, {"state": "the surface with 1 Br on its Sr atom and 1 F fewer", "formula": "Sr₂₇BrF₅₃", "bonded_neighbours_Å": {"Sr21": "F44 2.45, F70 2.45, F65 2.45, F45 2.48, F43 2.50, F63 2.50, Br81 3.11"}, "bonds_that_tie_it_to_the_surface_Å": {"Sr21": [2.45, 2.45, 2.45, 2.48, 2.5, 2.5]}, "ligands'_bonds_to_metal_atoms_Å": ["Br: Br81–Sr19 3.11, Br81–Sr21 3.11, Br81–Sr24 3.11"], "rise_from_its_starting_place_Å": 0.01, "bader_charges_e": {"Sr21": 1.7, "Br81": -0.81}, "gap_eV": {"r²SCAN+rVV10": 5.74, "HSE06-D3(BJ)": 6.31}, "band_edges_from_the_vacuum_eV": {"r²SCAN+rVV10": {"highest_filled": -7.13, "lowest_empty": -1.39}, "HSE06-D3(BJ)": {"highest_filled": -7.66, "lowest_empty": -1.35}}, "dipole_e_Å": -0.35, "positions_Å": "Sr19 6.03 3.58 13.46; Sr21 10.28 3.58 13.46; Sr24 8.15 -0.10 13.46; F43 10.12 1.22 12.65; F44 12.25 4.72 12.59; F45 10.21 3.54 10.98; F63 8.15 4.62 12.64; F65 12.26 2.36 14.22; F70 10.21 5.90 14.22; Br81 8.15 2.35 15.37"}, {"state": "HBr", "formula": "HBr", "bonded_neighbours_Å": {"H1": "Br2 1.42"}, "bader_charges_e": {"H1": 0.13, "Br2": -0.13}}, {"state": "HF", "formula": "HF", "bonded_neighbours_Å": {"H1": "F2 0.92"}, "bader_charges_e": {"H1": 0.72, "F2": -0.72}}, {"state": "the surface without its Sr atom and 2 F", "formula": "Sr₂₆F₅₂", "other_starts_relaxed_by_dft_lie_higher_by_eV": [0.28, 0.48], "bonded_neighbours_Å": {"F62": "Sr20 2.35, Sr19 2.44, Sr18 2.46", "F42": "Sr26 2.36, Sr23 2.44, Sr8 2.46", "F43": "Sr21 2.41, Sr24 2.41, Sr9 2.51", "F44": "Sr9 2.38, Sr18 2.38, Sr8 2.38", "F68": "Sr19 2.34, Sr23 2.34", "Sr20": "F62 2.35, F50 2.39, F51 2.41, F69 2.43, F52 2.46, F65 2.49", "Sr26": "F42 2.36, F50 2.38, F53 2.41, F63 2.43, F56 2.46, F65 2.48", "Sr24": "F58 2.36, F61 2.40, F43 2.41, F67 2.44, F56 2.46, F64 2.47"}, "gap_eV": {"r²SCAN+rVV10": 5.98, "HSE06-D3(BJ)": 7.01}, "dipole_e_Å": 0.24, "positions_Å": "Sr20 8.00 7.05 13.36; Sr24 8.29 14.25 13.37; Sr26 6.03 10.44 13.36; F42 4.12 11.61 12.62; F43 6.28 15.40 12.67; F44 10.20 3.54 10.73; F62 8.04 4.81 12.62; F68 7.66 2.07 14.63"}, {"state": "SrFBr", "formula": "SrBrF", "bonded_neighbours_Å": {"Sr1": "F2 2.09, Br3 2.78"}, "bader_charges_e": {"Sr1": 1.66, "F2": -0.82, "Br3": -0.83}, "homo_lumo_gap_eV": {"r²SCAN+rVV10": 4.4, "HSE06-D3(BJ)": 4.54}, "positions_Å": "Sr1 8.86 8.25 8.16; F2 9.54 6.94 6.68; Br3 6.37 8.85 9.26"}, {"state": "SrF₂", "formula": "SrF₂", "bonded_neighbours_Å": {"Sr1": "F3 2.11, F2 2.11"}, "bader_charges_e": {"Sr1": 1.68, "F3": -0.84}}, {"state": "SiBr₄", "formula": "SiBr₄", "bonded_neighbours_Å": {"Si1": "Br4 2.19, Br3 2.19, Br5 2.19, Br2 2.19"}, "bader_charges_e": {"Si1": 2.72, "Br5": -0.68}}, {"state": "SiFBr₃", "formula": "SiBr₃F", "bonded_neighbours_Å": {"Si1": "F2 1.58, Br3 2.18, Br4 2.18, Br5 2.18"}, "bader_charges_e": {"Si1": 2.94, "F2": -0.86, "Br5": -0.69}}]}, "run_times": ["r²SCAN+rVV10 relaxation in our DFT code, with the learned potential PET-MAD choosing the steps, 8 runs (78 to 81 atoms): 25 to 84 s each on 16 vCPUs (AMD EPYC, Intel Xeon).", "r²SCAN+rVV10 single point in our DFT code, with a search for lower electronic states, 8 runs (78 to 81 atoms): 33 to 55 s each on 16 vCPUs (AMD EPYC).", "search for low forms with the learned potential PET-MAD and D3(BJ), 5 runs (78 to 81 atoms): 690 to 2,594 s each on 16 vCPUs (AMD EPYC, Intel Xeon).", "search for low forms with the learned potential PET-MAD and D3(BJ) (81 atoms): 1,567 s on 32 vCPUs (AMD EPYC).", "rev-vdW-DF2 single point in our DFT code, with a search for lower electronic states, 4 runs (78 to 81 atoms): 29 to 57 s each on 16 vCPUs (AMD EPYC, Intel Xeon).", "RPBE single point in our DFT code, with a search for lower electronic states, 4 runs (78 to 81 atoms): 20 to 36 s each on 16 vCPUs (AMD EPYC, Intel Xeon 6975P-C).", "HSE06-D3(BJ) single point in our DFT code, with a search for lower electronic states, 3 runs (78 to 81 atoms): 13 to 14 s each on one H200.", "ωB97M-V single point in our DFT code, with a search for lower electronic states, 2 runs (78 to 81 atoms): 20 to 23 s each on one H200.", "HSE06-D3(BJ) single point in our DFT code, with a search for lower electronic states (81 atoms): 221 s on 16 vCPUs (Intel Xeon 6975P-C).", "ωB97M-V single point in our DFT code, with a search for lower electronic states (81 atoms): 1,127 s on 16 vCPUs (AMD EPYC 9755).", "search for a molecule's low forms with the learned potential OrbMol-v2, 6 runs (2 to 5 atoms): 8 to 16 s each on 8 vCPUs (AMD EPYC, Intel Xeon).", "r²SCAN+rVV10 relaxation of a molecule in our DFT code, with the learned potential OrbMol-v2 choosing the steps, 6 runs (2 to 5 atoms): 12 to 38 s each on 16 vCPUs (AMD EPYC).", "r²SCAN+rVV10 single point of a molecule in our DFT code, with a search for lower electronic states, 6 runs (2 to 5 atoms): 29 to 37 s each on 8 vCPUs (AMD EPYC).", "rev-vdW-DF2 single point of a molecule in our DFT code, with a search for lower electronic states, 6 runs (2 to 5 atoms): 18 to 38 s each on 8 vCPUs (AMD EPYC, AMD EPYC 9755).", "RPBE single point of a molecule in our DFT code, with a search for lower electronic states, 6 runs (2 to 5 atoms): 9 to 14 s each on 8 vCPUs (AMD EPYC).", "HSE06-D3(BJ) single point of a molecule in our DFT code, with a search for lower electronic states, 4 runs (2 to 3 atoms): 19 to 29 s each on 8 vCPUs (AMD EPYC).", "ωB97M-V single point of a molecule in our DFT code, with a search for lower electronic states, 4 runs (2 to 3 atoms): 59 to 75 s each on 8 vCPUs (AMD EPYC).", "ωB97M-V single point in our DFT code, with a search for lower electronic states (78 atoms): 22 s on one H100.", "HSE06-D3(BJ) single point of a molecule in our DFT code, with a search for lower electronic states, 2 runs (5 atoms): 11 s each on one H200.", "ωB97M-V single point of a molecule in our DFT code, with a search for lower electronic states (5 atoms): 17 s on one H100.", "ωB97M-V single point of a molecule in our DFT code, with a search for lower electronic states (5 atoms): 17 s on one H200.", "r²SCAN+rVV10 single point of the bulk crystal in our DFT code, with a search for lower electronic states (3 atoms): 4 s on 16 vCPUs (AMD EPYC).", "rev-vdW-DF2 single point of the bulk crystal in our DFT code, with a search for lower electronic states (3 atoms): 4 s on 16 vCPUs (AMD EPYC).", "RPBE single point of the bulk crystal in our DFT code, with a search for lower electronic states (3 atoms): 3 s on 16 vCPUs (AMD EPYC).", "HSE06-D3(BJ) single point of the bulk crystal in our DFT code, with a search for lower electronic states (3 atoms): 30 s on 16 vCPUs (AMD EPYC).", "ωB97M-V single point of the bulk crystal in our DFT code, with a search for lower electronic states (3 atoms): 18 s on one H200."]}